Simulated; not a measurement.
{"formula": "C12H32Se2Si4", "space_group": "P-1", "property": "band gap", "method": {"name": "HSE06, without phonons or spin–orbit coupling, but for the values that name the coupling", "program": "dft", "known_error": "In our tests on crystals of molecules or rare-gas atoms, HSE06's gap was 2 to 4.6 eV narrower than our G₀W₀'s and 3.8 narrower than one measured band gap, though 0.3 above one edge of absorption."}, "notes": ["HSE06's band edges were sought on its k-mesh, at points where the ground state's bands lie at or near their edges, and where its own levels pointed to a narrower gap. So a place that symmetry doesn't fix is usually taken from those bands, and is only rough.", "Coordinates of k are in the reciprocal axes of the conventional cell."], "structure": {"cell": {"a": 6.082, "b": 7.926, "c": 11.332, "alpha": 103.24, "beta": 95.37, "gamma": 106.63}, "sites": [["Si", "2i", 0.1194, 0.3813, 0.2169], ["Si", "2i", 0.1561, 0.1433, 0.3005], ["C", "2i", 0.0097, 0.539, 0.3294], ["C", "2i", 0.099, 0.7155, 0.931], ["C", "2i", 0.1219, 0.9686, 0.6487], ["C", "2i", 0.2303, 0.9642, 0.1844], ["C", "2i", 0.397, 0.2373, 0.4378], ["C", "2i", 0.4056, 0.5167, 0.1853], ["H", "2i", 0.0135, 0.3519, 0.7096], ["H", "2i", 0.1089, 0.0851, 0.6157], ["H", "2i", 0.1583, 0.5331, 0.6504], ["H", "2i", 0.1324, 0.5999, 0.416], ["H", "2i", 0.1586, 0.8724, 0.5733], ["H", "2i", 0.1735, 0.6126, 0.9505], ["H", "2i", 0.2384, 0.8349, 0.9256], ["H", "2i", 0.2713, 0.018, 0.7233], ["H", "2i", 0.3115, 0.883, 0.2289], ["H", "2i", 0.3492, 0.0288, 0.1292], ["H", "2i", 0.3598, 0.3394, 0.5089], ["H", "2i", 0.3814, 0.6149, 0.1355], ["H", "2i", 0.4192, 0.1294, 0.4783], ["H", "2i", 0.4376, 0.697, 0.5879], ["H", "2i", 0.4902, 0.4303, 0.1297], ["H", "2i", 0.4731, 0.406, 0.7292], ["Se", "2i", 0.0498, 0.2002, 0.9311]], "relaxed_in": "r²SCAN+rVV10", "starting_structure": "a measured one from the Crystallography Open Database"}, "values": {"band_gap_eV": 4.52, "gap_type": "indirect", "valence_top_at": "zone-boundary point k = (0, 0.5, −0.5)", "conduction_bottom_at": "zone-boundary point k = (0.5, 0, 0)", "least_direct_gap_eV": 4.73, "least_direct_gap_at": "near k = (−0.53, 0.11, 0.02)", "band_gap_with_spin_orbit_eV": 4.52}, "ground_state": {"method": "r²SCAN+rVV10", "program": "dft", "energy_above_hull_meV_per_atom": 115, "band_gap_eV": 3.71, "magnetic_order": "none"}, "notes_on_the_results": {"notes": ["Spin–orbit coupling doesn't change the gap in r²SCAN on this structure, and so is taken not to change HSE06's."]}, "run_times": {"this_property": ["HSE06 single point with band energies (50 atoms, 18 k-points, bands at 8 k-points): 22 s on 32 vCPUs (AMD EPYC).", "r²SCAN single point, 2 runs (50 atoms): 8 s (24 k-points) and 13 s (90 k-points) on 16 vCPUs (AMD EPYC).", "r²SCAN single point with band energies, 3 runs (50 atoms, 24 k-points): from 11 s (bands at 30 k-points) to 17 s (bands at 88 k-points) on 16 vCPUs (AMD EPYC), summing to 44 s.", "r²SCAN+SOC single point with band energies (50 atoms, 24 k-points, with a search for the band edges over many further k-points): 24 s on 16 vCPUs (AMD EPYC).", "Together these used 35 vCPU-minutes.", "Of these, the runs added for a study of the band edges with spin–orbit coupling (methods run: r²SCAN, r²SCAN+SOC) used 24 vCPU-minutes.", "A calculation may also rest on runs that weren't added for it."]}}